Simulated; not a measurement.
{"formula": "TiCoSb", "space_group": "F-43m", "property": "cell", "units": {"volume": "Å³ per atom", "a": "Å"}, "notes": ["A calculated cell leaves out zero-point and thermal expansion, unless its method names them.", "The starting structure is a calculated one from the Materials Project, with 3 atoms in the primitive cell.", "The ground states with a U are in PBE+U (U = 3.32 eV on Co).", "Each ground state has the lowest of a few collinear magnetic orders, which needn't be the real crystal's.", "A method without structure_from relaxed the crystal itself. Its time sums all of its runs on this crystal, with any search of magnetic orders. A method with structure_from starts from that ground state, whose runs its time leaves out, and so does one with relaxed_again_from, which then relaxes the crystal by its own method. Runs on elements and free atoms, which many crystals share, are mostly left out too. Machines differ, so like runs' times can differ severalfold. K-points are counted before symmetry."], "calculated": {"the local density approximation": [{"method": "LDA", "program": "our DFT code", "values": {"volume": 15.97, "a": 5.765}, "magnetic_order": "none", "vCPU_hours": 0.02, "longest_run": "Our DFT code, LDA single point (3 atoms, 6×6×6 k-mesh, spin-polarised): 4 s on 4 vCPUs (AMD EPYC)"}], "GGAs": [{"method": "AM05", "program": "VASP 6.6.1", "values": {"volume": 16.37, "a": 5.813}, "magnetic_order": "none"}, {"method": "BLYP", "program": "our DFT code", "values": {"volume": 17.81, "a": 5.979}, "magnetic_order": "none", "vCPU_hours": 0.022, "longest_run": "Our DFT code, BLYP relaxation (3 atoms, 6×6×6 k-mesh, 5 steps): 5 s on 4 vCPUs (AMD EPYC)"}, {"method": "PBE", "program": "our DFT code", "values": {"volume": 17.05, "a": 5.892}, "magnetic_order": "none", "vCPU_hours": 0.027, "longest_run": "Our DFT code, PBE single point (3 atoms, 6×6×6 k-mesh, spin-polarised): 4 s on 4 vCPUs (AMD EPYC)"}, {"method": "PBEsol", "program": "our DFT code", "values": {"volume": 16.41, "a": 5.818}, "magnetic_order": "none", "vCPU_hours": 0.026, "longest_run": "Our DFT code, PBEsol single point (3 atoms, 6×6×6 k-mesh, spin-polarised): 4 s on 4 vCPUs (AMD EPYC)"}, {"method": "revPBE", "program": "our DFT code", "values": {"volume": 17.33, "a": 5.924}, "magnetic_order": "none", "vCPU_hours": 0.022, "longest_run": "Our DFT code, revPBE single point (3 atoms, 6×6×6 k-mesh, spin-polarised): 4 s on 4 vCPUs (AMD EPYC)"}, {"method": "RPBE", "program": "our DFT code", "values": {"volume": 17.44, "a": 5.937}, "magnetic_order": "none", "vCPU_hours": 0.023, "longest_run": "Our DFT code, RPBE single point (3 atoms, 6×6×6 k-mesh, spin-polarised): 5 s on 4 vCPUs (AMD EPYC)"}], "GGAs with dispersion forces": [{"method": "BEEF-vdW", "program": "VASP 6.6.1", "values": {"volume": 17.18, "a": 5.907}, "magnetic_order": "none"}, {"method": "optB86b-vdW", "program": "VASP 6.6.1", "values": {"volume": 16.7, "a": 5.852}, "magnetic_order": "none"}, {"method": "optB88-vdW", "program": "VASP 6.6.1", "values": {"volume": 17.0, "a": 5.887}, "magnetic_order": "none"}, {"method": "PBE+D3", "program": "our DFT code", "values": {"volume": 16.43, "a": 5.82}, "magnetic_order": "none", "vCPU_hours": 0.027, "longest_run": "Our DFT code, PBE+D3 single point (3 atoms, 6×6×6 k-mesh, spin-polarised): 4 s on 4 vCPUs (AMD EPYC)"}, {"method": "rev-vdW-DF2", "program": "VASP 6.6.1", "values": {"volume": 16.76, "a": 5.859}, "magnetic_order": "none"}, {"method": "revPBE+D3", "program": "our DFT code", "values": {"volume": 16.15, "a": 5.787}, "magnetic_order": "none", "vCPU_hours": 0.028, "longest_run": "Our DFT code, revPBE+D3 single point (3 atoms, 6×6×6 k-mesh, spin-polarised): 4 s on 4 vCPUs (AMD EPYC)"}, {"method": "rVV10", "program": "VASP 6.6.1", "values": {"volume": 17.36, "a": 5.928}, "magnetic_order": "none"}, {"method": "vdW-DF-cx", "program": "VASP 6.6.1", "values": {"volume": 16.51, "a": 5.829}, "magnetic_order": "none"}, {"method": "vdW-DF2", "program": "VASP 6.6.1", "values": {"volume": 18.3, "a": 6.034}, "magnetic_order": "none"}, {"method": "vdW-DF3-opt2", "program": "VASP 6.6.1", "values": {"volume": 16.7, "a": 5.852}, "magnetic_order": "none"}], "meta-GGAs": [{"method": "LAK", "program": "VASP 6.6.1", "values": {"volume": 17.4, "a": 5.933}, "magnetic_order": "none"}, {"method": "MS2", "program": "VASP 6.6.1", "values": {"volume": 16.55, "a": 5.834}, "magnetic_order": "none"}, {"method": "OFR2", "program": "VASP 6.6.1", "values": {"volume": 16.51, "a": 5.83}, "magnetic_order": "none"}, {"method": "revTPSS", "program": "VASP 6.6.1", "values": {"volume": 16.43, "a": 5.821}, "magnetic_order": "none"}, {"method": "r²SCAN", "program": "our DFT code", "values": {"volume": 16.71, "a": 5.853}, "magnetic_order": "none", "vCPU_hours": 0.031, "longest_run": "Our DFT code, r²SCAN single point with band energies (3 atoms, 6×6×6 k-mesh, bands at 15 k-points): 7 s on 4 vCPUs (Intel Xeon Platinum 8488C)"}, {"method": "r²SCAN", "program": "VASP 6.6.1", "values": {"volume": 16.71, "a": 5.853}, "magnetic_order": "none"}, {"method": "r²SCAN+D3", "program": "our DFT code", "values": {"volume": 16.44, "a": 5.821}, "magnetic_order": "none", "vCPU_hours": 0.024, "longest_run": "Our DFT code, r²SCAN+D3 single point (3 atoms, 6×6×6 k-mesh, spin-polarised): 5 s on 4 vCPUs (AMD EPYC)"}, {"method": "r²SCAN+D4", "program": "our DFT code", "values": {"volume": 16.58, "a": 5.838}, "magnetic_order": "none", "vCPU_hours": 0.024, "longest_run": "Our DFT code, r²SCAN+D4 single point (3 atoms, 6×6×6 k-mesh, spin-polarised): 5 s on 4 vCPUs (AMD EPYC)"}, {"method": "r²SCAN+rVV10", "program": "our DFT code", "values": {"volume": 16.56, "a": 5.836}, "magnetic_order": "none", "vCPU_hours": 0.029, "longest_run": "Our DFT code, r²SCAN+rVV10 single point (3 atoms, 6×6×6 k-mesh, spin-polarised): 5 s on 4 vCPUs (AMD EPYC)"}], "functionals with a Hubbard U": [{"method": "PBE+U", "program": "our DFT code", "values": {"volume": 16.97, "a": 5.883}, "magnetic_order": "none", "vCPU_hours": 0.038, "longest_run": "Our DFT code, PBE+U relaxation (3 atoms, 7×7×7 k-mesh, 4 steps): 5 s on 4 vCPUs (AMD EPYC)"}], "hybrid functionals": [{"method": "B3LYP", "program": "our DFT code", "values": {"volume": 17.04, "a": 5.892}, "magnetic_order": "none", "vCPU_hours": 0.35, "longest_run": "Our DFT code, B3LYP relaxation (3 atoms, 5×5×5 k-mesh, 4 steps): 21 s on 16 vCPUs (AMD EPYC)"}, {"method": "HSE06", "program": "our DFT code", "values": {"volume": 16.39, "a": 5.815}, "magnetic_order": "none, undecided", "vCPU_hours": 0.66, "longest_run": "Our DFT code, HSE06 single point (3 atoms, 5×5×5 k-mesh, spin-polarised): 34 s on 16 vCPUs (Intel Xeon)"}, {"method": "HSE06+D3", "program": "our DFT code", "values": {"volume": 15.67, "a": 5.729}, "magnetic_order": "none", "vCPU_hours": 0.95, "longest_run": "Our DFT code, HSE06+D3 relaxation (3 atoms, 5×5×5 k-mesh, spin-polarised, 6 steps): 66 s on 16 vCPUs (Intel Xeon)"}, {"method": "HSEsol", "program": "our DFT code", "values": {"volume": 16.0, "a": 5.768}, "magnetic_order": "none", "vCPU_hours": 2.5, "longest_run": "Our DFT code, HSEsol relaxation (3 atoms, 5×5×5 k-mesh, spin-polarised, 5 steps): 2.8 min on 16 vCPUs (AMD EPYC)"}, {"method": "PBE0", "program": "our DFT code", "values": {"volume": 16.37, "a": 5.814}, "magnetic_order": "none, undecided", "vCPU_hours": 0.88, "longest_run": "Our DFT code, PBE0 single point (3 atoms, 5×5×5 k-mesh, spin-polarised): 45 s on 16 vCPUs (Intel Xeon)"}, {"method": "r²SCAN0", "program": "our DFT code", "values": {"volume": 17.49, "a": 5.943}, "magnetic_order": "ferrimagnetic", "vCPU_hours": 0.66, "longest_run": "Our DFT code, r²SCAN0 single point (3 atoms, 5×5×5 k-mesh, spin-polarised): 75 s on 16 vCPUs (AMD EPYC)"}, {"method": "r²SCANh", "program": "our DFT code", "values": {"volume": 16.5, "a": 5.828}, "magnetic_order": "none", "vCPU_hours": 0.31, "longest_run": "Our DFT code, r²SCANh single point (3 atoms, 5×5×5 k-mesh, spin-polarised): 22 s on 16 vCPUs (AMD EPYC)"}]}, "without_a_value": [{"methods": ["SCAN in VASP"], "why": "Our set-up doesn't run it."}]}